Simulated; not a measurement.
{"formula": "La3Ag5Zn6", "space_group": "Immm", "property": "optical response and colour of a metal", "method": {"name": "r²SCAN", "program": "dft", "known_error": "In our tests on 21 metals, its reflectance near 633 nm missed the measured one by 4 percentage points in the median, but by 19 to 28 in copper, TiN and AuAl₂, and in an earlier test by 38 in VN."}, "notes": ["The spectrum is that of independent particles, without local fields or spin–orbit coupling. The free electrons' damping isn't calculated, but taken as 0.1 eV. The transitions between bands are smeared by 0.1 eV, and their lifetimes, which would smooth peaks and dips, are left out.", "A reflectance is a flat surface's at normal incidence, and the colour is that of its mirror reflection in daylight. They and ε are means over polarisations. The film is free-standing and has that mean ε, and the sunlight is AM1.5G. The sphere is far smaller than the wavelength, and a value for a range is a mean over photon energy.", "r²SCAN puts the filled d bands of Ag too high, so any transitions from them begin too low, in a true metal by some tenths of an eV. r²SCAN misplaces the f levels of La, so the transitions from or to them are unreliable.", "The lowest plasmon is taken as the first energy at which ε₁ rises through zero with an ε₂ under 2, or under 5 if that zero is sharp. The strongest peak of energy loss can lie far higher. Over 8 eV ε₁ often grazes zero, so the plasmon can be many eV wide, and another zero could have counted. Its energy hasn't been tested against measurement."], "values": {"unscreened_plasma_energy_of_free_electrons_eV": 3.56, "least_unscreened_plasma_energy_over_polarisations_eV": 3.07, "polarisation_of_plasmon_and_onset": "along a", "lowest_plasmon_eV": 11.21, "interband_onset_eV": null, "reflectance_percent": {"450 nm": 60, "550 nm": 65, "633 nm": 68, "650 nm": 67}, "permittivity_at_633_nm": {"ε1": -12, "ε2": 17}, "interband_ε2": {"0.5 eV": 96, "0.75 eV": 72, "1 eV": 46, "1.25 eV": 34, "1.5 eV": 24, "2 eV": 16, "3 eV": 7.0, "5 eV": 6.6}, "plasmonic_quality_−ε1/ε2_at_633_nm": 0.7, "colour_CIELAB": {"L*": 84, "a*": 1, "b*": 5, "C*": 5}, "sunlight_absorbed_by_an_opaque_piece_percent": 32, "daylight_through_a_10_nm_film_percent": 29, "width_of_hyperbolic_range_eV": 0.0, "absorption_of_a_small_sphere_in_water_um2_per_um3": {"400 to 700 nm": 24, "700 to 1350 nm": 4.2}, "mean_interband_ε2_from_800_to_2500_nm": 51}, "structure": {"cell": {"a": 4.497, "b": 9.479, "c": 13.478}, "sites": [["La", "2a", 0, 0, 0], ["La", "4i", 0, 0, 0.2999], ["Ag", "2d", 0.5, 0, 0.5], ["Ag", "8l", 0, 0.3503, 0.3354], ["Zn", "4h", 0, 0.1939, 0.5], ["Zn", "8l", 0, 0.2891, 0.1275]], "relaxed_in": "r²SCAN", "starting_structure": "a calculated one from the Alexandria database"}, "ground_state": {"method": "r²SCAN", "program": "dft", "energy_above_hull_meV_per_atom": 35, "magnetic_order": "none"}, "notes_on_the_results": {"notes": ["The free electrons' plasma energy is 3.56 eV (4.3 along a, 3.1 along b and 3.2 along c). The plasmon is given for light polarised along a, where the crystal conducts best. With the transitions between bands, the lowest plasmon lies at 11.21 eV, where that polarisation's ε₁ rises through zero and ε₂, with the free electrons' part, is 0.94.", "For light polarised along a, the ε₂ of the transitions between bands is already over 1 at 0.3 eV, the lowest energy that is looked at, so no onset is given. A clear window, in which it stays under 1 just above the plasmon, is looked for only where the plasmon lies under 5 eV.", "At 633 nm, depending on the polarisation, it reflects 70% along a, 70% along b and 63% along c, a contrast of 7 points.", "The absorption of a small sphere of it in water has no strong, clear peak between 0.5 and 5 eV, but rises to 74 μm² per μm³ by 5 eV. The sphere's plasmon needs ε₁ near −3.5 and a small ε₂."]}, "run_times": {"this_property": ["r²SCAN single point with independent-particle optics (14 atoms, 288 k-points, 144-point k-mesh for the optics, 220 bands, k·p interpolation between the k-points): 73 s on 16 vCPUs (Intel Xeon)."]}}